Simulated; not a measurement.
{"material": "amorphous SiO₂/largely crystalline HfO₂ with an oxide layer of 75% La and 25% Rb", "family": "dipole layers between amorphous silica and largely crystalline hafnia", "design": {"dopant": "Rb", "codopant": "La", "share": 75}, "added_cations_1e14_per_cm2": {"La": 5.44, "Rb": 1.81}, "method": "Learned potentials made this structure. NEP89 quenched the two films, and PET-MAD relaxed them, and then, with every mass set to 25 u, melted the middle of the stack at 5000 K, held it at 3200 K for 4.5 ps, cooled it to 1400 K in 9 ps and then to 100 K, and relaxed it. r²SCAN at 500 eV (PAW, Γ point, dipole correction) then relaxed it for up to 12 steps, towards 0.12 eV/Å. Atoms tagged 0 stayed where the potentials put them, and those tagged 2 moved as one body. The undoped stacks' and crystalline oxides' values were calculated beforehand in the DFT code, with the same PAW files. A threshold shift is the vacuum step of a blank, which is the same stack with a layer of HfO₂, less this stack's.", "check_against_measurements": "This method missed its check: for six elements, differences between mean shifts were 0.32 V off, where 0.25 was allowed and predicting no change gives 0.44. That supports a large change's direction, and not its size. The other quantities are unchecked. No measured shift was compared for Rb.", "limits": "There is no silicon channel, gate metal or fixed charge, and the layer was put at the interface by hand. The potentials have no explicit long-range electrostatics. PET-MAD's energies favour large dipoles more than r²SCAN's do, so it probably exaggerates differences between layers. The slab's free faces can set its gap. The melt's height is fixed by an assumed volume for each oxide, which the added thickness mostly repeats.", "note": "This is one small glass. Its step scatters from glass to glass by 0.6 to 1.2 V, depending on the layer, so only the mean of many is a prediction. A state's shares are as the DFT code divides it among the atoms, and another division would give other shares.", "zero_of_the_shifts": "The blank only adds HfO₂ to HfO₂, which should shift nothing, yet its vacuum step lies 0.26 ± 0.05 V from that of the stack with no layer, for an unknown cause. So the zero of these shifts is unsure by about that much, and those from the blank were mostly more negative than the measured ones.", "threshold_shift_of_all_cells_V": {"mean": -1.153, "standard_error": 0.085, "cells": 126, "mean_from_the_stack_with_no_layer": -0.885}, "r2SCAN": {"vacuum_step_hafnia_less_silica_eV": -0.223, "slab_gap_eV": 4.093, "highest_filled_state_shares": {"O": 0.93, "Si": 0.0, "Hf": 0.06, "La": 0.01, "Rb": 0.0}, "lowest_empty_state_shares": {"O": 0.37, "Si": 0.03, "Hf": 0.04, "La": 0.5, "Rb": 0.07}, "threshold_shift_V": -1.302, "largest_force_left_eV_per_angstrom": 0.565, "dopants": {"La": {"effective_coordination_number": 5.27, "oxygen_bond_angstrom": 2.432, "share_of_its_oxygens_on_Si": 0.61, "share_of_its_oxygens_on_Hf": 0.58}, "Rb": {"effective_coordination_number": 4.97, "oxygen_bond_angstrom": 2.883, "share_of_its_oxygens_on_Si": 0.8, "share_of_its_oxygens_on_Hf": 0.2}}, "Si_O_Si_bridges": 40, "oxygens_on_one_Si": 16, "O_O_bonds": 0}, "structure_from_the_learned_potentials": {"cell_angstrom": [10.5, 10.5, 30.0], "elements": "O Si Si O O O Si O O O O Si O Si Si O Si Si O O O Si Si O O O O O O O O O Si O O O Si Si O O O Si O O O O Si O Si O Si O O O O Si O O Si Si O O Si Si O O Si O Si O O O Hf O O Hf O O Hf O O O Hf Hf Hf O O Hf O O Hf O O Hf O O O Hf O O O O O O Hf Hf O O O O O O O O O O O Hf Hf O O O O O O Hf Hf O O Hf O O Hf Hf Hf O O O O Hf O Hf Hf Hf La O La O O Rb O La La O La Rb O O O La O O", "tags": "110111100111101011111011101101111001010000000011000001100111110010010000122122112221122122111222111111122111211212221221112122122211222221111221111111111111111111", "positions_angstrom": [[1.424, 2.572, 9.992], [1.993, 8.336, 9.67], [0.545, 3.571, 9.074], [0.323, 2.46, 12.582], [10.178, 4.392, 10.192], [8.316, 0.14, 15.826], [3.693, 0.929, 14.423], [4.433, 6.752, 5.487], [5.133, 9.379, 5.983], [10.32, 9.357, 13.162], [4.823, 5.409, 9.729], [8.727, 5.0, 10.679], [10.078, 9.132, 16.806], [8.955, 9.348, 7.124], [5.951, 8.502, 11.817], [5.259, 4.156, 5.543], [6.136, 2.702, 15.438], [9.132, 7.808, 16.426], [0.188, 1.064, 16.828], [4.838, 0.654, 10.73], [8.734, 5.196, 12.245], [8.358, 6.497, 8.377], [3.779, 10.18, 11.521], [2.263, 1.368, 15.101], [3.359, 0.578, 12.845], [4.256, 7.725, 7.925], [8.786, 6.497, 9.939], [2.98, 9.508, 10.222], [6.817, 6.023, 8.301], [6.048, 8.932, 10.188], [9.24, 9.583, 10.821], [7.392, 2.667, 14.411], [5.884, 10.467, 9.678], [9.848, 2.943, 8.1], [9.446, 10.3, 8.338], [4.808, 2.124, 14.591], [4.066, 5.213, 5.921], [0.516, 1.813, 11.151], [5.896, 3.523, 7.954], [5.955, 1.586, 6.028], [10.474, 4.151, 5.81], [6.244, 3.152, 6.408], [1.408, 8.662, 8.161], [2.59, 8.597, 5.92], [10.284, 9.016, 6.198], [8.441, 7.936, 7.698], [0.184, 9.499, 11.625], [9.554, 1.605, 10.44], [6.064, 0.06, 6.642], [7.864, 3.404, 6.221], [1.165, 8.214, 6.628], [2.559, 4.74, 5.474], [1.379, 4.453, 7.977], [7.329, 0.679, 9.755], [4.405, 8.854, 12.22], [1.242, 4.994, 6.425], [0.971, 6.608, 6.456], [2.622, 6.814, 9.623], [9.39, 0.145, 17.033], [8.876, 0.29, 9.782], [6.366, 6.972, 12.004], [7.314, 4.282, 10.108], [9.262, 3.897, 6.885], [3.867, 6.323, 8.714], [1.09, 0.3, 11.283], [5.434, 0.229, 8.141], [4.122, 8.143, 6.326], [0.889, 8.212, 10.884], [6.134, 4.733, 9.015], [9.126, 5.378, 7.527], [7.634, 10.082, 6.484], [3.843, 5.244, 7.52], [3.812, 2.064, 19.123], [5.486, 7.526, 22.71], [5.485, 10.249, 22.516], [1.422, 2.808, 16.219], [8.985, 7.525, 22.708], [7.237, 5.039, 24.471], [0.265, 6.781, 18.924], [3.545, 3.567, 20.45], [8.988, 10.248, 22.517], [0.235, 2.598, 24.521], [8.985, 3.746, 24.098], [9.185, 4.357, 20.273], [7.061, 2.157, 19.008], [3.734, 5.04, 24.471], [8.984, 2.274, 22.708], [3.768, 7.409, 19.2], [3.735, 7.848, 24.523], [7.235, 2.598, 24.526], [8.909, 10.019, 20.395], [7.235, 3.573, 20.512], [5.61, 8.629, 18.826], [8.987, 8.995, 24.1], [0.236, 7.847, 24.523], [0.236, 10.29, 24.474], [10.119, 3.353, 15.479], [1.782, 4.597, 20.41], [10.192, 6.667, 16.945], [2.346, 5.954, 18.799], [7.006, 6.171, 20.905], [7.209, 8.869, 20.742], [9.336, 8.263, 19.523], [0.234, 5.04, 24.471], [1.986, 3.745, 24.098], [7.3, 7.378, 19.319], [3.83, 6.134, 20.892], [5.43, 6.083, 18.803], [7.235, 10.288, 24.473], [5.428, 0.72, 18.836], [2.712, 3.064, 17.771], [8.987, 4.999, 22.514], [1.658, 8.445, 19.129], [1.986, 10.248, 22.516], [5.486, 5.0, 22.515], [5.486, 2.274, 22.711], [8.752, 7.291, 14.972], [5.486, 3.746, 24.098], [7.235, 6.41, 22.998], [3.775, 8.86, 20.633], [7.276, 0.909, 20.726], [0.294, 3.352, 20.893], [1.986, 2.274, 22.708], [0.24, 0.314, 20.703], [3.736, 2.598, 24.524], [3.735, 1.159, 22.999], [5.46, 4.781, 20.409], [7.236, 7.847, 24.525], [1.985, 4.999, 22.515], [1.986, 8.995, 24.099], [8.628, 5.858, 18.892], [3.72, 0.898, 20.863], [0.235, 6.41, 22.997], [5.486, 8.996, 24.1], [0.234, 1.159, 22.998], [1.985, 7.526, 22.707], [3.735, 10.289, 24.474], [5.403, 3.352, 18.773], [8.656, 3.164, 18.438], [2.089, 10.05, 20.358], [2.586, 0.425, 18.585], [7.235, 1.16, 23.0], [3.735, 6.41, 22.997], [5.503, 9.952, 20.443], [6.115, 9.882, 16.755], [8.525, 0.309, 18.44], [3.91, 5.073, 16.893], [5.907, 4.258, 15.868], [4.154, 10.196, 15.392], [0.963, 5.046, 13.106], [0.271, 6.125, 20.87], [2.15, 9.528, 16.778], [8.71, 4.658, 16.734], [3.565, 7.777, 17.158], [9.272, 1.518, 14.094], [5.771, 4.379, 12.571], [7.001, 9.353, 12.708], [6.421, 1.807, 16.77], [7.722, 7.958, 17.251], [8.52, 7.597, 12.736], [0.289, 4.691, 18.81], [2.345, 4.365, 15.467]]}, "structure_after_r2SCAN": {"cell_angstrom": [10.5, 10.5, 30.0], "elements": "O Si Si O O O Si O O O O Si O Si Si O Si Si O O O Si Si O O O O O O O O O Si O O O Si Si O O O Si O O O O Si O Si O Si O O O O Si O O Si Si O O Si Si O O Si O Si O O O Hf O O Hf O O Hf O O O Hf Hf Hf O O Hf O O Hf O O Hf O O O Hf O O O O O O Hf Hf O O O O O O O O O O O Hf Hf O O O O O O Hf Hf O O Hf O O Hf Hf Hf O O O O Hf O Hf Hf Hf La O La O O Rb O La La O La Rb O O O La O O", "tags": "110111100111101011111011101101111001010000000011000001100111110010010000122122112221122122111222111111122111211212221221112122122211222221111221111111111111111111", "positions_angstrom": [[1.432, 2.571, 9.979], [1.962, 8.242, 9.64], [0.545, 3.571, 9.074], [0.309, 2.188, 12.576], [10.186, 4.382, 10.177], [8.229, -0.721, 15.499], [3.428, 0.422, 14.47], [4.433, 6.752, 5.487], [5.133, 9.379, 5.983], [10.419, 9.262, 13.046], [4.83, 5.42, 9.725], [8.716, 4.908, 10.639], [9.979, 8.29, 16.58], [8.955, 9.348, 7.124], [6.031, 8.4, 11.76], [5.259, 4.156, 5.543], [6.045, 1.96, 15.2], [9.081, 6.974, 16.112], [-0.025, 0.262, 16.713], [4.79, 0.538, 10.761], [8.696, 5.04, 12.202], [8.358, 6.497, 8.377], [3.766, 10.004, 11.538], [2.081, 0.703, 15.324], [3.126, 0.253, 12.84], [4.256, 7.725, 7.925], [8.776, 6.442, 9.942], [3.0, 9.314, 10.254], [6.817, 6.023, 8.301], [6.095, 8.894, 10.148], [9.207, 9.61, 10.815], [7.143, 1.916, 14.022], [5.866, 10.434, 9.685], [9.848, 2.943, 8.1], [9.446, 10.3, 8.338], [4.514, 1.643, 14.647], [4.066, 5.213, 5.921], [0.525, 1.741, 11.088], [5.896, 3.523, 7.954], [5.955, 1.586, 6.028], [10.474, 4.151, 5.81], [6.244, 3.152, 6.408], [1.408, 8.662, 8.161], [2.59, 8.597, 5.92], [10.284, 9.016, 6.198], [8.441, 7.936, 7.698], [0.204, 9.446, 11.497], [9.551, 1.624, 10.369], [6.064, 0.06, 6.642], [7.864, 3.404, 6.221], [1.165, 8.214, 6.628], [2.559, 4.74, 5.474], [1.379, 4.453, 7.977], [7.296, 0.685, 9.777], [4.505, 8.73, 12.216], [1.242, 4.994, 6.425], [0.971, 6.608, 6.456], [2.574, 6.728, 9.571], [9.237, -0.725, 16.754], [8.85, 0.312, 9.762], [6.43, 6.863, 11.883], [7.317, 4.219, 10.052], [9.262, 3.897, 6.885], [3.867, 6.323, 8.714], [1.079, 0.211, 11.023], [5.434, 0.229, 8.141], [4.122, 8.143, 6.326], [0.795, 8.111, 10.775], [6.134, 4.733, 9.015], [9.126, 5.378, 7.527], [7.634, 10.082, 6.484], [3.843, 5.244, 7.52], [3.734, 1.056, 18.889], [5.382, 6.365, 22.326], [5.38, 9.088, 22.133], [0.962, 2.163, 16.514], [8.881, 6.365, 22.325], [7.133, 3.879, 24.088], [0.195, 5.741, 18.536], [3.562, 2.472, 20.309], [8.884, 9.088, 22.133], [0.13, 1.438, 24.138], [8.881, 2.586, 23.714], [9.123, 3.268, 19.862], [6.967, 1.142, 18.667], [3.63, 3.879, 24.088], [8.879, 1.114, 22.325], [3.673, 6.414, 18.82], [3.63, 6.687, 24.14], [7.131, 1.437, 24.143], [8.798, 8.965, 20.031], [7.152, 2.518, 20.172], [5.533, 7.63, 18.439], [8.882, 7.835, 23.716], [0.132, 6.687, 24.139], [0.132, 9.13, 24.09], [9.844, 2.595, 15.354], [1.777, 3.452, 19.907], [10.079, 5.772, 16.572], [2.214, 4.981, 18.449], [6.9, 5.113, 20.524], [7.109, 7.801, 20.385], [9.256, 7.233, 19.155], [0.13, 3.88, 24.088], [1.882, 2.585, 23.714], [7.195, 6.354, 18.968], [3.728, 5.061, 20.485], [5.339, 5.086, 18.433], [7.131, 9.128, 24.09], [5.328, -0.28, 18.449], [2.468, 2.27, 17.965], [8.883, 3.839, 22.13], [1.525, 7.445, 18.768], [1.882, 9.088, 22.133], [5.382, 3.839, 22.132], [5.382, 1.114, 22.327], [8.837, 6.698, 14.586], [5.382, 2.586, 23.715], [7.131, 5.25, 22.614], [3.675, 7.815, 20.246], [7.14, -0.168, 20.382], [0.254, 2.239, 20.328], [1.882, 1.114, 22.325], [0.123, -0.756, 20.358], [3.631, 1.438, 24.14], [3.631, -0.001, 22.616], [5.369, 3.739, 20.052], [7.132, 6.687, 24.142], [1.88, 3.839, 22.131], [1.882, 7.835, 23.715], [8.575, 4.848, 18.583], [3.648, -0.204, 20.514], [0.13, 5.249, 22.613], [5.382, 7.836, 23.716], [0.13, -0.001, 22.615], [1.881, 6.366, 22.323], [3.631, 9.129, 24.091], [5.28, 2.351, 18.432], [8.527, 2.173, 18.082], [1.97, 9.0, 19.994], [2.462, -0.526, 18.279], [7.13, -0.0, 22.616], [3.631, 5.25, 22.614], [5.413, 8.913, 20.054], [6.029, 9.004, 16.383], [8.299, -0.681, 18.116], [3.812, 4.108, 16.6], [5.98, 3.523, 15.702], [4.042, 9.548, 15.164], [0.702, 4.64, 13.471], [0.174, 4.915, 20.407], [2.028, 8.695, 16.445], [8.35, 3.842, 16.457], [3.435, 6.842, 16.792], [9.162, 0.9, 13.853], [5.939, 4.199, 12.587], [7.097, 9.214, 12.666], [6.397, 0.972, 16.446], [7.637, 6.945, 16.873], [8.627, 7.439, 12.506], [0.19, 3.589, 18.127], [2.044, 3.488, 15.535]]}, "run_times": ["melt and quench of 2 cells with the learned potential PET-MAD, 64 runs (162 atoms): 1,971 to 5,144 s each on 4 vCPUs (AMD EPYC, Intel Xeon).", "r²SCAN relaxation, 126 runs (162 atoms): 99 to 1,410 s each on 16 vCPUs (AMD EPYC, Intel Xeon).", "HSE06 single point, 4 runs (162 atoms): 381 to 1,614 s each on 16 vCPUs (AMD EPYC, Intel Xeon)."]}